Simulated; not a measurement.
{"material": "amorphous Si₄₅Ta₃₈Al₁₇ oxynitride with 38% N", "family": "silicate, aluminate and oxynitride glasses", "design": {"Al": 17, "Mg": 0, "Sr": 0, "La": 0, "Y": 0, "Sc": 0, "Ta": 38, "Ti": 0, "nitrogen": 38}, "nominal_atomic_percent": {"Si": 16.25, "Ta": 13.72, "Al": 6.14, "O": 39.61, "N": 24.28}, "method": "A learned potential (a NEP fitted to r²SCAN) cooled 16 melts of about 401 atoms from 3726 K at 7 K/ps in LAMMPS. Anions were kept from pairing in the melts, and any percentage of N in the name is of the anions. The densities and neighbours are the potential's, at 300 K, over the 16 that stayed amorphous. The mean coordination counts the anions around a cation, which lie within 2.4 Å of Al, 2.1 Å of Si and 2.6 Å of Ta, or 0.1 Å more for nitrogen. The neighbours are counted in the same way. The rest are means over small cells, which the potential quenched faster. r²SCAN in the DFT code relaxed the atoms without spin, in a cell whose volume the potential had set, and HSE06 was run on the result. A gap lies between a cell's highest filled and lowest empty levels at Γ, so tail and defect states count. The formation energy is from the elements' crystals and O₂ and N₂ molecules, with no correction. The quench is many orders of magnitude faster than any real melt's, and the glass has no hydrogen or pores, so a deposited film may be denser or lighter. This composition may crystallise, unmix or lose nitrogen when it is really melted.", "check_against_measurements": {"summary": "This method's density was compared with 56 measurements on bulk silicate, aluminate and oxynitride glasses, of which 23 were new after the potential's last refit. It was 4% low on average and 11% low at worst, in the only glass with Ta, and a change between two glasses was off by 3.7% (root mean square). Only one glass had Ti, and every one with nitrogen also had Mg, Sr, Sc, Y or La. The number density is the same quantity over the known mean mass, so it has the same errors. No deposited film was compared, and nor was any gap, formation energy or coordination number.", "properties": {"density": {"bar": "met", "least_change_taken_as_resolved": "8%"}, "number density": {"bar": "met", "least_change_taken_as_resolved": "8%"}}}, "density_g_per_cm3": {"mean": 4.966, "standard_error": 0.021}, "atoms_per_nm3": {"mean": 73.318, "standard_error": 0.322}, "mean_coordination": {"mean": 4.477, "standard_error": 0.01}, "formation_energy_ev_per_atom": {"mean": -2.127, "standard_error": 0.006}, "r2scan_gap_ev": {"mean": 2.667, "standard_error": 0.153}, "hse06_gap_ev": {"mean": 3.511, "standard_error": 0.159}, "each_glass_density_g_per_cm3": [5.062, 5.0, 4.951, 5.086, 4.812, 4.91, 4.967, 5.008, 4.996, 4.934, 4.849, 4.884, 5.111, 4.945, 4.904, 5.035], "neighbours": {"Al": {"O": {"number": 2.824, "distance_angstrom": 1.81}, "N": {"number": 1.402, "distance_angstrom": 1.899}}, "Si": {"O": {"number": 2.266, "distance_angstrom": 1.641}, "N": {"number": 1.739, "distance_angstrom": 1.728}}, "Ta": {"O": {"number": 2.57, "distance_angstrom": 2.011}, "N": {"number": 2.578, "distance_angstrom": 2.03}}}, "small_cells": {"asked": 6, "relaxed": 6, "with_hse06": 6, "whose_relaxation_ended_early": 0, "with_crystalline_order": 0}, "run_times": ["a learned potential's quench at 7 K/ps in LAMMPS, 4 melts to a run, 4 runs (399 to 404 atoms): 5,320 to 5,414 s each on 4 vCPUs (AMD EPYC).", "a learned potential's quench of 6 small cells in LAMMPS (80 atoms): 289 s on 4 vCPUs (AMD EPYC).", "r²SCAN relaxation, 6 runs (78 to 83 atoms): 25 to 64 s each on 16 vCPUs (AMD EPYC, Intel Xeon).", "r²SCAN single point, 6 runs (78 to 83 atoms): 7 to 21 s each on 16 vCPUs (AMD EPYC, Intel Xeon).", "HSE06 single point, 6 runs (78 to 83 atoms): 14 to 37 s each on 16 vCPUs (AMD EPYC, Intel Xeon)."]}